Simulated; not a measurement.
{"formula": "AgGaSnTe4", "space_group": "I-4", "property": "Pockels effect", "method": {"name": "r²SCAN perturbation theory for χ⁽²⁾, the Raman tensors and the Born charges, and r²SCAN+rVV10 finite displacements for the vibrations at Γ, in a clamped cell at 0 K and at low optical frequency", "program": "The DFT code, with our own scripts for combining those by Veithen, Gonze and Ghosez's formula", "known_error": "In our tests on three crystals whose gaps in r²SCAN are under 1.5 eV, CdSe's r was 0.9 times the measured one, GaAs's 1.4 times, and CuCl's had the wrong sign."}, "notes": ["r is in Voigt's notation, with x, y and z along a, b and c. Symmetry gives the entries that aren't listed, and all change sign in the inverted crystal.", "Each largest value is over all polarisations of the light and directions of the field. The field's sense, which isn't given, is the one that makes r positive, and its parts' signs follow that.", "A field E changes the refractive index n by −n³rE/2.", "The values leave out spin–orbit coupling.", "The remaining notes are on the crystal's structure and ground state.", "r²SCAN+rVV10 puts Cu's and Ag's filled d levels too high, so such a compound's gap is typically 0.6 to 1.1 eV too narrow, and can close.", "With spin–orbit coupling a gap in r²SCAN+rVV10 is usually too narrow, so it needn't be nearer the real one than the gap without."], "values": {"largest_r_pm_per_V": 10.7, "largest_n3r_pm_per_V": 367, "largest_n3r_over_the_permittivity_along_the_field_pm_per_V": 28.7, "of_the_largest_r": {"light_polarised": "at θ = 51° from z and φ = −35° from x", "field": "at θ = 63° from z and φ = −32° from x", "electrons_part_pm_per_V": 8.27, "ions_part_pm_per_V": 2.4, "clamped_permittivity_along_the_field": 12.9, "vibrations_that_give_most": [{"frequency_cm-1": 43, "part_pm_per_V": 1.21, "kinetic_energy": "58% on Te and 33% on Ag"}, {"frequency_cm-1": 64, "part_pm_per_V": 0.75, "kinetic_energy": "55% on Te, 26% on Sn and 10% on Ga"}, {"frequency_cm-1": 179, "part_pm_per_V": -0.42, "kinetic_energy": "52% on Sn and 46% on Te"}]}, "r_pm_per_V": {"r41": -8.96, "r63": -7.66, "r51": 3.69, "r13": 2.69}, "electrons_parts_pm_per_V": {"r41": -6.83, "r63": -7.11, "r51": 2.16, "r13": 2.25}, "ions_parts_pm_per_V": {"r41": -2.13, "r63": -0.55, "r51": 1.53, "r13": 0.45}, "refractive_indices_for_light_polarised": {"across c": 3.226, "along c": 3.291}}, "structure": {"cell": {"a": 6.221, "c": 11.883}, "sites": [["Ag", "2a", 0, 0, 0], ["Ga", "2c", 0, 0.5, 0.25], ["Sn", "2b", 0, 0, 0.5], ["Te", "8g", 0.2374, 0.2626, 0.6422]], "relaxed_in": "r²SCAN+rVV10", "starting_structure": "a guess, made by putting other elements into another crystal's structure, and relaxing or resizing it with learned potentials"}, "ground_state": {"method": "r²SCAN+rVV10", "program": "dft", "energy_above_hull_meV_per_atom": 11, "magnetic_order": "none"}, "notes_on_the_results": {"notes": ["The electrons' response keeps r²SCAN's own gap, which is about 0.8 eV on its k-mesh, though a mesh can miss the band edges. The cell is clamped, as above its acoustic resonances, so the part that a piezoelectric strain adds is left out.", "The product n³r is largest for about the same light and field as r.", "The ratio of n³r to the clamped permittivity along the field is largest for about the same light and field as r."]}, "run_times": {"this_property": ["r²SCAN DFPT Raman tensors and χ⁽²⁾ with their ground state (7 atoms, 4×4×4 k-mesh, 8×8×8 k-mesh for the density and further k-points of its own for the field's response): 5.5 min on 16 vCPUs (AMD EPYC).", "r²SCAN+rVV10 finite-difference Γ-point phonons with their ground state (7 atoms, 5×5×5 k-mesh): 67 s on 16 vCPUs (AMD EPYC).", "r²SCAN DFPT permittivity and Born charges with their ground state (7 atoms, 5×5×5 k-mesh, 7×7×7 k-mesh for the density and further k-points of its own for the field's response): 85 s on 16 vCPUs (AMD EPYC).", "Together these used 2.1 vCPU-hours."]}}